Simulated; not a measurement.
{"formula": "Y5ZrIr6", "space_group": "Cmmm", "property": "relaxed structure and formation energy", "method": {"name": "r²SCAN", "program": "our DFT code", "known_error": "On alloys and other crystals with few anions or none in our tests, it missed measured formation enthalpies by 0.05 eV per atom and volumes by 1.5% on average. Its competing phases and elements may have used any of our builds. Put on one zero, their energies agreed within 0.13 meV per atom in nine of ten, but about one magnetic run in fifty ended in another state."}, "notes": ["A learned potential took the relaxation's first steps, and DFT finished it. No distortion of lower symmetry was looked for, except any that an order of spins or orbitals brings, so the crystal may be unstable against one.", "The values with spin–orbit coupling rest on a further run, with no atom moved. All the others leave it out. In our tests on six compounds, our DFT code and VASP differed by 0.01 eV per atom on average in the coupling's effect on the formation energy.", "The hull is built from a list of measured and predicted phases of these elements, in the same method. Most of those were relaxed by a learned potential and then loosely by DFT, which in a few left the potential's cell as it was.", "In our tests the cohesive energies of 22 transition metals missed by 0.4 eV per atom on average, and a compound carries its elements' errors in proportion.", "The states at the Fermi level are averaged over about 0.1 eV.", "A label such as Y1 counts that element's sites, in the structure's order.", "The formation energy is relative to hcp Y (ferromagnetic in r²SCAN, unlike the real metal; the moments lower that metal by about 40 meV per Y atom), ω-Zr (lower in r²SCAN than its usual form) and fcc Ir."], "values": {"formation_energy_eV_per_atom": -0.868, "energy_above_hull_meV_per_atom": 25, "cohesive_energy_eV_per_atom": 6.62, "band_gap_eV": 0.0, "states_at_fermi_level_per_eV_per_atom": 0.36, "unenhanced_sommerfeld_coefficient_mJ_per_K2_per_mol_of_atoms": 0.85, "density_g_per_cm3": 11.94, "volume_Å3_per_atom": 19.58, "magnetic_order": "none", "list_of_orders": [{"order": "spins opposed in all of the Ir1–Ir1 pairs at 3.27 Å (0.2 μB on Ir)", "energy_meV_per_magnetic_atom": -4.1}, {"order": "parallel spins (0.2 μB on Ir)", "energy_meV_per_magnetic_atom": -3.3}, {"order": "no moments", "energy_meV_per_magnetic_atom": 0}], "formation_energy_with_spin_orbit_eV_per_atom": -0.845, "band_gap_with_spin_orbit_eV": 0.0, "states_at_fermi_level_with_spin_orbit_per_eV_per_atom": 0.38, "dimensions_of_bonding": 3, "is_polar": false, "nearest_neighbours_Å": {"Zr–Ir": 2.85, "Y–Ir": 2.89}, "neighbours": {"Y1": "8 Ir (4 at 2.90 and 4 at 3.01 Å), 4 Y at 3.34 Å and 2 Zr at 3.51 Å", "Y2": "8 Ir (4 at 2.97, 2 at 3.01 and 2 at 3.04 Å) and 6 Y (2 at 3.34, 2 at 3.35 and 2 at 3.51 Å)", "Y3": "8 Ir (2 at 2.89, 4 at 2.92 and 2 at 2.97 Å), 4 Y (2 at 3.31 and 2 at 3.51 Å) and 2 Zr at 3.35 Å", "Zr": "8 Ir (4 at 2.85 and 4 at 2.87 Å) and 6 Y (4 at 3.35 and 2 at 3.51 Å)", "Ir1": "2 Zr at 2.87 Å, 6 Y (2 at 2.89 and 4 at 3.01 Å) and 5 Ir (1 at 3.27 and 4 at 3.28 Å)", "Ir2": "1 Zr at 2.85 Å, 7 Y at 2.90 to 3.04 Å and 5 Ir (2 at 3.28, 1 at 3.42 and 2 at 3.46 Å)"}, "lowest_mixture_of_other_formulas": [{"formula": "Y2ZrIr3", "space_group": "P6_3/mmc", "share_of_atoms": 0.5, "formation_energy_eV_per_atom": -0.922, "structure_is_by_analogy": true}, {"formula": "Y4Ir3", "space_group": "R-3m", "share_of_atoms": 0.35, "formation_energy_eV_per_atom": -0.859, "structure_is_from": "Alexandria"}, {"formula": "YIr2", "space_group": "Fd-3m", "share_of_atoms": 0.15, "formation_energy_eV_per_atom": -0.872, "structure_is_from": "the Materials Project"}], "energy_above_that_mixture_meV_per_atom": 25}, "structure": {"cell": {"a": 4.721, "b": 14.188, "c": 7.016}, "sites": [["Y", "2a", 0, 0, 0], ["Y", "4i", 0, 0.3338, 0], ["Y", "4j", 0, 0.332, 0.5], ["Zr", "2d", 0, 0, 0.5], ["Ir", "4l", 0, 0.5, 0.2672], ["Ir", "8n", 0, 0.1607, 0.2564]], "relaxed_in": "r²SCAN", "before_relaxation": {"source": "a calculated one from the Alexandria database", "space_group": "Cmmm", "cell": {"a": 4.736, "b": 14.242, "c": 7.079}, "sites": [["Y", "2a", 0, 0, 0], ["Y", "4i", 0, 0.3336, 0], ["Y", "4j", 0, 0.332, 0.5], ["Zr", "2d", 0, 0, 0.5], ["Ir", "4l", 0, 0.5, 0.2662], ["Ir", "8n", 0, 0.1609, 0.2559]]}}, "notes_on_the_results": {"notes": ["Another structure of this formula, one built by analogy with a form of Sc₅ZrIr₆, in space group Immm, lies 3 meV per atom below the crystal, which counts as a tie, and has nearly the same volume.", "The relaxed crystal is itself among the listed phases, one from Alexandria.", "This is the lowest state found from 36 collinear starts. The list's distances and energies, per Ir, are from rougher runs with fewer k-points, on the structure relaxed from parallel spins. With the two compared states relaxed and with the full k-points, the lowest of them loses its moments."]}, "run_times": {"relaxation_and_ground_state": ["The learned potential PET-MAD, first guess at the structure, which DFT may not use (12 atoms): 19 s on 4 vCPUs (AMD EPYC).", "Our DFT code, r²SCAN single point, 13 runs (12 atoms): from 13 s (144 k-points, light settings) to 46 s (144 k-points, spin-polarised, light settings) on 4 vCPUs (AMD EPYC), summing to 6.3 min.", "Our DFT code, r²SCAN single point, 28 runs: from 10 s (12 atoms, 384 k-points) to 57 s (24 atoms, 72 k-points, spin-polarised, light settings) on 16 vCPUs (AMD EPYC), summing to 12 min.", "Our DFT code, r²SCAN relaxation, 6 runs (12 atoms, 160 k-points, spin-polarised): from 16 s (2 steps) to 37 s (8 steps) on 16 vCPUs (AMD EPYC), summing to 2.3 min.", "Our DFT code, r²SCAN single point with band energies (12 atoms, 192 k-points, bands at 190 k-points): 13 s on 16 vCPUs (AMD EPYC).", "Our DFT code, r²SCAN single point with density of states (12 atoms, 72 k-points, 576-point k-mesh for the density of states): 17 s on 16 vCPUs (Intel Xeon).", "Our DFT code, r²SCAN+SOC single point with density of states (12 atoms, 72 k-points, 576-point k-mesh for the density of states): 34 s on 16 vCPUs (AMD EPYC).", "Together these used 4.6 vCPU-hours."]}}